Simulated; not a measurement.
{"material": "amorphous SiO₂/largely crystalline HfO₂ with an oxide layer of B", "family": "dipole layers between amorphous silica and largely crystalline hafnia", "design": {"dopant": "B", "codopant": null, "share": 50}, "added_cations_1e14_per_cm2": {"B": 7.26}, "method": "Learned potentials made this structure. NEP89 quenched the two films, and PET-MAD relaxed them, and then, with every mass set to 25 u, melted the middle of the stack at 5000 K, held it at 3200 K for 4.5 ps, cooled it to 1400 K in 9 ps and then to 100 K, and relaxed it. r²SCAN at 500 eV (PAW, Γ point, dipole correction) then relaxed it for up to 12 steps, towards 0.12 eV/Å. Atoms tagged 0 stayed where the potentials put them, and those tagged 2 moved as one body. A threshold shift is the vacuum step of a blank, which is the same stack with a layer of HfO₂, less this stack's.", "check_against_measurements": "This method missed its check: for six elements, differences between mean shifts were 0.32 V off, where 0.25 was allowed and predicting no change gives 0.44. That supports a large change's direction, and not its size. The other quantities are unchecked. No measured shift was compared for B.", "limits": "There is no silicon channel, gate metal or fixed charge, and the layer was put at the interface by hand. The potentials have no explicit long-range electrostatics. PET-MAD's energies favour large dipoles more than r²SCAN's do, so it probably exaggerates differences between layers. The slab's free faces can set its gap.", "note": "This is one small glass. Its step scatters by about 0.8 V from glass to glass, so only the mean of many is a prediction. A state's shares are as the DFT code divides it among the atoms, and another division would give other shares.", "caution": "Some of these results are doubtful; see the notes after them.", "zero_of_the_shifts": "The blank only adds HfO₂ to HfO₂, which should shift nothing, yet its vacuum step lies 0.26 ± 0.05 V from that of the stack with no layer, for an unknown cause. So the zero of these shifts is unsure by about that much, and those from the blank were mostly more negative than the measured ones. This layer's mean shift is negative from the blank and positive from the stack with no layer, so the calculation doesn't show which way it moves a threshold.", "threshold_shift_of_all_cells_V": {"mean": -0.07, "standard_error": 0.08, "cells": 127, "mean_from_the_stack_with_no_layer": 0.189}, "r2SCAN": {"vacuum_step_hafnia_less_silica_eV": -2.152, "slab_gap_eV": 3.827, "highest_filled_state_shares": {"O": 0.94, "Si": 0.01, "Hf": 0.04, "B": 0.01}, "lowest_empty_state_shares": {"O": 0.42, "Si": 0.0, "Hf": 0.58, "B": 0.0}, "threshold_shift_V": 0.477, "largest_force_left_eV_per_angstrom": 0.045, "dopants": {"B": {"effective_coordination_number": 2.94, "oxygen_bond_angstrom": 1.37, "share_of_its_oxygens_on_Si": 0.23, "share_of_its_oxygens_on_Hf": 0.77}}, "Si_O_Si_bridges": 44, "oxygens_on_one_Si": 8, "O_O_bonds": 0}, "structure_from_the_learned_potentials": {"cell_angstrom": [10.5, 10.5, 29.0], "elements": "O O O Si O O O Si Si Si O O O O Si O O O O O O O O O O Si Si O O O Si Si O Si O O Si O O O Si Si Si O Si O O Si O O O O O O O O Si O Si O O Si Si O Si O Si Si O Si O O O Hf O O Hf O O Hf O O O Hf O O Hf Hf Hf O O Hf Hf O O O Hf Hf O O O O O O O Hf O Hf Hf Hf O O O O O O O Hf O O Hf O O Hf O Hf O O O Hf Hf O Hf O O O O O O O O Hf Hf O B O O O O O O B B O O B B B B O O O B O", "tags": "10011101101011011000001010011010111000100000101001110010001011000011011122122111111212222111221121222212211112121222111122112111111121211222212111111111111111111111", "positions_angstrom": [[10.169, 7.481, 18.401], [8.244, 7.063, 5.329], [1.873, 1.411, 7.148], [4.977, 3.714, 14.462], [5.401, 5.301, 14.725], [2.278, 6.29, 10.331], [1.326, 9.439, 7.417], [6.49, 6.309, 10.753], [9.777, 2.539, 9.783], [7.905, 9.722, 8.624], [7.549, 2.527, 12.338], [9.821, 8.393, 6.607], [7.346, 3.635, 17.249], [3.509, 3.835, 15.118], [4.308, 3.884, 6.537], [2.056, 0.402, 12.009], [5.809, 3.135, 10.32], [9.495, 9.501, 8.954], [7.973, 9.884, 5.413], [5.726, 4.216, 5.814], [7.394, 2.097, 5.681], [3.8, 10.243, 7.642], [9.821, 0.913, 12.544], [7.485, 3.846, 7.73], [7.44, 5.995, 9.466], [7.238, 3.66, 6.118], [0.405, 1.994, 6.897], [0.569, 2.335, 10.753], [6.801, 5.101, 11.832], [1.698, 5.361, 7.884], [6.302, 9.433, 11.235], [2.68, 9.256, 8.265], [3.457, 4.041, 10.645], [3.057, 9.687, 11.452], [8.639, 1.493, 10.31], [7.784, 0.582, 7.743], [1.443, 4.853, 6.353], [3.001, 4.612, 5.843], [5.158, 3.367, 12.911], [8.394, 4.509, 5.339], [8.338, 4.94, 8.588], [3.43, 1.327, 7.538], [1.965, 6.646, 8.823], [0.536, 7.417, 8.88], [7.007, 2.301, 16.346], [4.382, 4.26, 8.141], [9.23, 4.082, 9.668], [0.031, 8.687, 8.01], [7.431, 8.528, 7.586], [2.57, 9.543, 9.889], [4.726, 9.871, 11.454], [7.327, 10.38, 12.11], [0.649, 3.451, 6.26], [0.347, 5.81, 5.55], [6.766, 9.772, 9.73], [4.195, 2.248, 6.45], [9.213, 5.822, 5.865], [9.158, 5.789, 7.492], [6.37, 3.513, 11.818], [9.852, 1.128, 6.017], [1.617, 6.219, 16.193], [0.831, 1.511, 12.151], [8.248, 0.815, 6.19], [3.086, 7.684, 8.204], [8.273, 8.459, 6.17], [10.147, 2.132, 8.293], [3.558, 5.621, 11.018], [4.385, 3.33, 9.513], [3.798, 1.894, 9.01], [8.331, 1.153, 11.882], [3.515, 6.05, 12.566], [4.93, 6.166, 10.329], [9.221, 1.01, 21.395], [5.298, 9.846, 22.096], [8.385, 1.894, 19.021], [4.024, 2.704, 23.294], [5.497, 6.167, 21.784], [7.171, 7.152, 20.686], [9.56, 7.815, 20.925], [3.206, 5.018, 19.312], [2.888, 0.422, 15.79], [6.514, 7.389, 14.423], [1.322, 9.246, 16.581], [2.917, 7.729, 23.04], [5.269, 7.132, 16.875], [1.129, 4.38, 21.601], [5.391, 2.634, 21.753], [7.851, 0.967, 22.932], [0.46, 6.376, 21.583], [6.616, 7.816, 11.392], [7.89, 9.931, 15.287], [6.636, 8.583, 16.013], [2.677, 4.383, 22.903], [3.478, 9.684, 23.489], [8.901, 3.793, 21.051], [3.218, 6.611, 17.945], [0.059, 2.578, 21.86], [3.084, 0.286, 19.436], [6.096, 8.115, 22.585], [6.946, 5.954, 23.281], [3.883, 4.287, 21.258], [6.411, 4.352, 21.376], [3.944, 4.267, 17.526], [8.811, 9.488, 22.894], [1.223, 8.324, 22.131], [1.465, 7.681, 17.836], [1.558, 3.828, 18.246], [10.026, 0.732, 18.585], [7.541, 3.668, 19.448], [8.072, 7.588, 22.455], [6.638, 8.864, 18.309], [9.22, 2.637, 23.413], [8.076, 5.538, 18.785], [1.546, 2.713, 23.466], [1.647, 6.138, 23.344], [1.201, 0.721, 21.925], [0.94, 10.106, 19.661], [8.318, 7.684, 19.008], [8.067, 7.369, 16.879], [4.95, 6.096, 19.693], [10.308, 9.817, 21.332], [3.951, 7.757, 21.382], [8.694, 9.848, 19.469], [6.797, 0.445, 19.138], [6.235, 0.024, 23.671], [3.775, 5.989, 16.018], [3.019, 8.936, 18.623], [2.729, 2.356, 19.534], [5.032, 9.875, 19.879], [4.779, 7.883, 18.754], [2.804, 2.698, 16.861], [1.264, 2.682, 15.642], [7.983, 4.28, 22.779], [4.959, 9.754, 16.165], [6.514, 0.906, 21.367], [1.684, 6.29, 19.889], [0.963, 4.679, 14.443], [6.745, 2.719, 23.262], [9.376, 6.013, 22.791], [3.901, 0.908, 21.418], [4.102, 5.995, 23.302], [8.355, 5.404, 16.711], [2.776, 1.103, 23.064], [5.901, 2.5, 19.665], [3.264, 7.284, 13.186], [10.17, 4.962, 16.408], [2.876, 8.381, 12.413], [3.412, 7.286, 14.524], [8.266, 1.795, 15.464], [7.719, 5.351, 14.827], [5.756, 2.643, 15.381], [6.61, 6.06, 14.564], [1.497, 2.86, 19.196], [6.625, 1.063, 17.304], [1.225, 2.61, 13.263], [1.141, 3.302, 14.438], [8.574, 0.467, 15.8], [4.072, 0.14, 16.526], [0.741, 5.291, 15.659], [1.5, 0.929, 17.604], [4.057, 0.952, 17.695], [0.349, 2.37, 19.718], [1.804, 10.485, 16.603], [9.493, 0.288, 16.79]]}, "structure_after_r2SCAN": {"cell_angstrom": [10.5, 10.5, 29.0], "elements": "O O O Si O O O Si Si Si O O O O Si O O O O O O O O O O Si Si O O O Si Si O Si O O Si O O O Si Si Si O Si O O Si O O O O O O O O Si O Si O O Si Si O Si O Si Si O Si O O O Hf O O Hf O O Hf O O O Hf O O Hf Hf Hf O O Hf Hf O O O Hf Hf O O O O O O O Hf O Hf Hf Hf O O O O O O O Hf O O Hf O O Hf O Hf O O O Hf Hf O Hf O O O O O O O O Hf Hf O B O O O O O O B B O O B B B B O O O B O", "tags": "10011101101011011000001010011010111000100000101001110010001011000011011122122111111212222111221121222212211112121222111122112111111121211222212111111111111111111111", "positions_angstrom": [[10.246, 7.548, 18.233], [8.244, 7.063, 5.329], [1.873, 1.411, 7.148], [5.001, 3.66, 14.367], [5.459, 5.233, 14.634], [2.278, 6.266, 10.324], [1.326, 9.439, 7.417], [6.489, 6.324, 10.729], [9.769, 2.536, 9.774], [7.905, 9.722, 8.624], [7.59, 2.553, 12.298], [9.821, 8.393, 6.607], [7.414, 3.556, 17.103], [3.531, 3.806, 15.006], [4.308, 3.884, 6.537], [2.059, 0.386, 11.995], [5.852, 3.136, 10.26], [9.495, 9.501, 8.954], [7.973, 9.884, 5.413], [5.726, 4.216, 5.814], [7.394, 2.097, 5.681], [3.8, 10.243, 7.642], [9.828, 0.906, 12.529], [7.485, 3.846, 7.73], [7.446, 6.006, 9.455], [7.238, 3.66, 6.118], [0.405, 1.994, 6.897], [0.568, 2.317, 10.728], [6.783, 5.109, 11.808], [1.698, 5.361, 7.884], [6.305, 9.441, 11.229], [2.68, 9.256, 8.265], [3.495, 4.034, 10.645], [3.068, 9.686, 11.438], [8.643, 1.473, 10.293], [7.784, 0.582, 7.743], [1.443, 4.853, 6.353], [3.001, 4.612, 5.843], [5.179, 3.307, 12.825], [8.394, 4.509, 5.339], [8.338, 4.94, 8.588], [3.43, 1.327, 7.538], [1.965, 6.646, 8.823], [0.536, 7.417, 8.88], [7.049, 2.228, 16.2], [4.382, 4.26, 8.141], [9.217, 4.077, 9.675], [0.031, 8.687, 8.01], [7.431, 8.528, 7.586], [2.572, 9.546, 9.885], [4.733, 9.874, 11.451], [7.324, 10.395, 12.105], [0.649, 3.451, 6.26], [0.347, 5.81, 5.55], [6.768, 9.78, 9.728], [4.195, 2.248, 6.45], [9.213, 5.822, 5.865], [9.158, 5.789, 7.492], [6.401, 3.511, 11.755], [9.852, 1.128, 6.017], [1.694, 6.222, 16.079], [0.836, 1.492, 12.117], [8.248, 0.815, 6.19], [3.086, 7.684, 8.204], [8.273, 8.459, 6.17], [10.147, 2.132, 8.293], [3.576, 5.619, 10.992], [4.403, 3.324, 9.497], [3.798, 1.894, 9.01], [8.341, 1.155, 11.865], [3.547, 6.046, 12.542], [4.932, 6.185, 10.297], [9.3, 0.942, 21.254], [5.376, 9.778, 21.954], [8.452, 1.837, 18.884], [4.103, 2.636, 23.152], [5.576, 6.099, 21.642], [7.243, 7.087, 20.54], [9.634, 7.748, 20.78], [3.271, 4.966, 19.187], [2.994, 0.485, 15.671], [6.569, 7.316, 14.309], [1.468, 9.241, 16.424], [2.996, 7.661, 22.898], [5.351, 7.07, 16.778], [1.208, 4.312, 21.459], [5.47, 2.566, 21.612], [7.93, 0.899, 22.79], [0.538, 6.308, 21.442], [6.617, 7.825, 11.376], [7.984, 9.841, 15.187], [6.694, 8.52, 15.888], [2.756, 4.314, 22.761], [3.557, 9.616, 23.347], [8.974, 3.723, 20.914], [3.29, 6.573, 17.847], [0.138, 2.51, 21.719], [3.157, 0.241, 19.312], [6.175, 8.047, 22.444], [7.024, 5.886, 23.139], [3.962, 4.219, 21.116], [6.49, 4.284, 21.235], [4.015, 4.219, 17.414], [8.89, 9.42, 22.752], [1.302, 8.256, 21.989], [1.551, 7.681, 17.697], [1.624, 3.797, 18.145], [10.086, 0.685, 18.434], [7.622, 3.61, 19.304], [8.151, 7.52, 22.313], [6.71, 8.804, 18.17], [9.299, 2.569, 23.271], [8.202, 5.465, 18.649], [1.625, 2.644, 23.324], [1.726, 6.07, 23.203], [1.28, 0.653, 21.783], [1.003, 10.056, 19.513], [8.391, 7.623, 18.855], [8.113, 7.284, 16.75], [5.031, 6.018, 19.559], [10.387, 9.749, 21.19], [4.029, 7.689, 21.24], [8.758, 9.802, 19.317], [6.865, 0.388, 19.0], [6.314, -0.044, 23.53], [3.847, 5.962, 15.918], [3.102, 8.899, 18.51], [2.776, 2.304, 19.442], [5.116, 9.804, 19.753], [4.855, 7.825, 18.653], [2.859, 2.667, 16.727], [1.286, 2.718, 15.567], [8.062, 4.212, 22.637], [5.012, 9.7, 16.045], [6.593, 0.837, 21.225], [1.741, 6.239, 19.761], [1.038, 4.7, 14.321], [6.824, 2.651, 23.12], [9.454, 5.945, 22.649], [3.98, 0.839, 21.276], [4.181, 5.927, 23.161], [8.406, 5.334, 16.56], [2.855, 1.035, 22.922], [5.977, 2.434, 19.525], [3.311, 7.288, 13.144], [10.235, 4.997, 16.275], [2.889, 8.369, 12.38], [3.509, 7.31, 14.478], [8.267, 1.721, 15.269], [7.778, 5.268, 14.681], [5.747, 2.576, 15.302], [6.668, 5.986, 14.435], [1.555, 2.815, 19.08], [6.706, 0.988, 17.164], [1.256, 2.599, 13.201], [1.182, 3.321, 14.348], [8.648, 0.417, 15.644], [4.164, 0.121, 16.414], [0.812, 5.315, 15.53], [1.582, 0.911, 17.473], [4.15, 0.892, 17.607], [0.402, 2.312, 19.58], [1.902, 10.493, 16.457], [9.606, 0.31, 16.607]]}, "notes_on_the_results": {"known_limit": "The melt's height was fixed by an assumed volume for each oxide, mostly near its crystal's, so the added thickness largely repeats that input, and says little about which volumes suit a glass. Also, the blank's own HfO₂ opens about two Si–O–Si bridges a cell, and leaves about four more oxygens on one Si, so a gain in bridges against the blank needn't mean that a layer makes any. "}, "run_times": ["melt and quench of 2 cells with the learned potential PET-MAD, 64 runs (164 atoms): 2,351 to 4,803 s each on 4 vCPUs (AMD EPYC, Intel Xeon).", "r²SCAN relaxation, 128 runs (164 atoms): 96 to 655 s each on 16 vCPUs (AMD EPYC, Intel Xeon).", "HSE06 single point, 4 runs (164 atoms): 414 to 902 s each on 16 vCPUs (AMD EPYC, Intel Xeon)."]}